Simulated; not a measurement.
{"formula": "Sn2GeS4", "space_group": "Cm", "property": "electric field gradients and quadrupole couplings", "method": {"name": "r²SCAN+rVV10", "program": "dft", "known_error": "In our tests on 74 crystals, 83 quadrupole couplings of various elements lay typically 10% from the measured ones, and within 25% four times in five, though small ones can be far off."}, "notes": ["The gradients are for atoms at rest. Vzz is the tensor's principal value of largest size. A coupling is the size of eQVzz/h, for the isotope's tabulated quadrupole moment Q (Stone, IAEA, INDC(NDS)-0833, 2021). A site's number counts its element's sites in the structure's order.", "Spin–orbit coupling is left out, which can move the gradients at and beside Sn. In our tests it moved some heavy elements' by next to nothing, and Bi's in Bi₂Se₃ by over half."], "caution": "Some of these results are doubtful; see the notes after them.", "structure": {"cell": {"a": 9.268, "b": 7.533, "c": 6.166, "beta": 119.34}, "sites": [["Sn", "4b", 0, 0.2298, 0], ["Ge", "2a", 0.3647, 0, 0.4625], ["S", "2a", 0.3454, 0, 0.083], ["S", "2a", 0.6079, 0, 0.8245], ["S", "4b", 0.2518, 0.2545, 0.4674]], "relaxed_in": "r²SCAN+rVV10", "starting_structure": "a calculated one from the Alexandria database"}, "values": {"sites": {"Sn": {"Vzz_1e21_V_per_m2": 12.5, "asymmetry": 0.57}, "Ge": {"Vzz_1e21_V_per_m2": -7.29, "asymmetry": 0.32, "isotope": "73Ge", "quadrupole_coupling_size_MHz": 34.6, "highest_NQR_line_MHz": 5.71}, "S1": {"Vzz_1e21_V_per_m2": 8.88, "asymmetry": 0.61, "Vzz_axis": "along c (towards a neighbouring Ge)", "isotope": "33S", "quadrupole_coupling_size_MHz": 14.9, "highest_NQR_line_MHz": 7.9}, "S2": {"Vzz_1e21_V_per_m2": 9.45, "asymmetry": 0.37, "Vzz_axis": "at 13° to its shortest bond (to Ge)", "isotope": "33S", "quadrupole_coupling_size_MHz": 15.9, "highest_NQR_line_MHz": 8.11}, "S3": {"Vzz_1e21_V_per_m2": -12.5, "asymmetry": 0.99, "isotope": "33S", "quadrupole_coupling_size_MHz": 21.0, "highest_NQR_line_MHz": 12.1}}}, "ground_state": {"method": "r²SCAN+rVV10", "program": "dft", "energy_above_hull_meV_per_atom": 85, "magnetic_order": "none"}, "notes_on_the_results": {"notes": ["By Löwdin's projections, S1's p orbital along the axis of Vzz holds 1.34 electrons, and the two across it 1.61 each on average; S2's p orbital along the axis of Vzz holds 1.34 electrons, and the two across it 1.59 each on average; S3's p orbital along the axis of Vzz holds 1.79 electrons, and the two across it 1.41 each on average. These counts move charge from anions to cations, so they compare only between sites with like neighbours, and to about 0.03 electron. In our tests such counts followed large changes of a gradient, but not always those of about 10%.", "Where the asymmetry is near 1, Vzz's sign and axis say little.", "The remaining notes are on the crystal's structure and ground state.", "Another structure of this formula, one built by analogy with a form of Sn₂SiS₄, in space group P2_1/c, lies 63 meV per atom below the crystal.", "At its size, the gap in r²SCAN+rVV10 is typically 20 to 40% too narrow, by our tests, and can be under half the real one."]}, "run_times": {"this_property": ["r²SCAN+rVV10 single point with electric field gradients (7 atoms, 245 k-points): 29 s on 4 vCPUs (Intel Xeon).", "r²SCAN+rVV10 single point (7 atoms, 245 k-points): 53 s on 4 vCPUs (Intel Xeon).", "Together these used 5.5 vCPU-minutes."]}}